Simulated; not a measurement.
{"formula": "HfTa8Nb2", "space_group": "C2/m", "property": "plasma frequency and Fermi velocity", "method": {"name": "r²SCAN", "program": "The DFT code and BoltzTraP2 26.3.1", "known_error": "In our tests on 28 metals, its plasma frequencies missed the measured ones by 13% in the median and were mostly too high, most of all in the magnets Fe and FeSn, at 1.7 and 2.6 times the measured."}, "notes": ["BoltzTraP2 interpolated the bands from 13904 irreducible k-points. The sums over the Fermi surface are at 300 K, without spin–orbit coupling. The plasma frequency is Drude's, unscreened. All electrons are taken to have one mean free path λ, which isn't calculated. Correlations that make electrons heavier are left out."], "values": {"plasma_frequency_eV": 6.01, "rms_fermi_velocity_1e5_m_per_s": 4.38, "resistivity_times_mean_free_path_1e-16_ohm_m2": 6.29, "lowest_plasma_frequency_eV": 5.17, "highest_plasma_frequency_eV": 7.19, "resistivity_times_mean_free_path_along_best_axis_1e-16_ohm_m2": 4.35, "resistivity_times_mean_free_path_along_worst_axis_1e-16_ohm_m2": 8.58}, "structure": {"cell": {"a": 16.976, "b": 3.317, "c": 7.447, "beta": 105.27}, "sites": [["Hf", "2a", 0, 0, 0], ["Ta", "4i", 0.0916, 0, 0.451], ["Ta", "4i", 0.1821, 0, 0.9071], ["Ta", "4i", 0.3574, 0, 0.815], ["Ta", "4i", 0.4537, 0, 0.2854], ["Nb", "4i", 0.2738, 0, 0.3649]], "relaxed_in": "r²SCAN", "starting_structure": "a calculated one from the Alexandria database"}, "ground_state": {"method": "r²SCAN", "program": "dft", "energy_above_hull_meV_per_atom": 46, "magnetic_order": "none"}, "notes_on_the_results": {"notes": ["The plasma frequency is 7.19 eV along b, 5.49 normal to the ab plane and 5.17 along a, with a root mean square of 6.01. On their own k-mesh, these sums have 1.32 states per eV and atom at the Fermi level.", "The resistivity times λ is 4.35 × 10⁻¹⁶ Ω m² along b, 7.66 at 3° from the normal to the ab plane and 8.58 at 3° from a, with a harmonic mean of 6.29."]}, "run_times": {"this_property": ["r²SCAN single point with band energies, 28 runs (11 atoms, 240 k-points): from 14 s (bands at 112 k-points) to 52 s (bands at 1,150 k-points) on 16 vCPUs (AMD EPYC), summing to 15 min.", "BoltzTraP2, band interpolation and Boltzmann transport, 4 runs (11 atoms, 15 bands): from 4 s (112 irreducible k-points) to 25 s (2,269 irreducible k-points) on 4 vCPUs (Intel Xeon), summing to 42 s.", "BoltzTraP2, band interpolation and Boltzmann transport, 2 runs (11 atoms, 15 bands): 4.7 min (6,902 irreducible k-points) and 10 min (13,904 irreducible k-points) on 32 vCPUs (AMD EPYC).", "Together these used 12 vCPU-hours."]}}